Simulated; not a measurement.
{"formula": "ZrTi7N8", "space_group": "Fm-3m", "property": "relaxed structure and formation energy", "method": {"name": "r²SCAN", "program": "dft", "known_error": "On compounds other than oxides and halides in our tests, it missed measured formation enthalpies by 0.06 eV per atom and volumes by 1.6% on average. Its competing phases and elements may have used one too. Put on one zero, their energies agreed within 0.13 meV per atom in nine of ten, but about one magnetic run in fifty ended in another state."}, "notes": ["A learned potential took the relaxation's first steps, and DFT finished it. No distortion of lower symmetry was looked for, except any that an order of spins or orbitals brings, so the crystal may be unstable against one.", "The hull is built from a list of measured and predicted phases of these elements, in the same method. Most of those were relaxed by a learned potential and then loosely by DFT, which in a few left the potential's cell as it was.", "In our tests the cohesive energies of 22 transition metals missed by 0.4 eV per atom on average, and a compound carries its elements' errors in proportion.", "The states at the Fermi level are averaged over about 0.1 eV.", "A label such as Ti1 counts that element's sites, in the structure's order.", "The formation energy is relative to ω-Zr (lower in r²SCAN than its usual form), ω-Ti (lower in r²SCAN than its usual form) and N₂ molecules.", "Our list of phases has no other structure of this formula, so none was compared."], "structure": {"cell": {"a": 8.569}, "sites": [["Zr", "4a", 0, 0, 0], ["Ti", "4b", 0.5, 0.5, 0.5], ["Ti", "24d", 0, 0.25, 0.25], ["N", "8c", 0.25, 0.25, 0.25], ["N", "24e", 0.2561, 0, 0]], "relaxed_in": "r²SCAN", "before_relaxation": {"source": "an ordered model of a disordered alloy, made by putting other elements into a structure from the Materials Project or the Crystallography Open Database and relaxing it with the learned potential PET-OMat", "space_group": "Fm-3m", "cell": {"a": 8.607}, "sites": [["Zr", "4a", 0, 0, 0], ["Ti", "4b", 0.5, 0.5, 0.5], ["Ti", "24d", 0, 0.25, 0.25], ["N", "8c", 0.25, 0.25, 0.25], ["N", "24e", 0.2559, 0, 0]]}}, "values": {"formation_energy_eV_per_atom": -1.911, "energy_above_hull_meV_per_atom": 33, "cohesive_energy_eV_per_atom": 6.71, "band_gap_eV": 0.0, "states_at_fermi_level_per_eV_per_atom": 0.43, "unenhanced_sommerfeld_coefficient_mJ_per_K2_per_mol_of_atoms": 1.02, "density_g_per_cm3": 5.68, "volume_Å3_per_atom": 9.83, "magnetic_order": "none", "dimensions_of_bonding": 3, "is_polar": false, "nearest_neighbours_Å": {"Ti–N": 2.09, "Zr–N": 2.19}, "neighbours": {"Zr": "6 N at 2.19 Å and 12 Ti at 3.03 Å [ZrN₆ octahedron]", "Ti1": "6 N at 2.09 Å and 12 Ti at 3.03 Å [TiN₆ octahedron]", "Ti2": "6 N at 2.14 Å, 2 Zr at 3.03 Å and 10 Ti at 3.03 Å [TiN₆ octahedron]", "N1": "6 Ti at 2.14 Å", "N2": "5 Ti (1 at 2.09 and 4 at 2.14 Å) and 1 Zr at 2.19 Å"}, "lowest_mixture_of_other_formulas": [{"formula": "TiN", "space_group": "Fm-3m", "share_of_atoms": 0.875, "formation_energy_eV_per_atom": -1.943, "structure_is_from": "the Materials Project"}, {"formula": "ZrN", "space_group": "P6_3/mmc", "share_of_atoms": 0.125, "formation_energy_eV_per_atom": -1.953, "structure_is_from": "our own calculations"}], "energy_above_that_mixture_meV_per_atom": 33}, "notes_on_the_results": {"notes": ["The ZrN in the mixture lies 16 meV per atom below a measured form, which is in space group Fm-3m (COD 1538058).", "No lower state came from starting with parallel spins. The first, coarse run had moments, which died in the relaxation."]}, "run_times": {"relaxation_and_ground_state": ["The learned potential PET-MAD, first guess at the structure, which DFT may not use (16 atoms): 13 s on 4 vCPUs (AMD EPYC).", "r²SCAN single point, 5 runs (16 atoms): from 4 s (6×6×6 k-mesh, light settings) to 9 s (11×11×11 k-mesh) on 4 vCPUs (AMD EPYC), summing to 30 s.", "r²SCAN relaxation, 2 runs (16 atoms, 6×6×6 k-mesh, spin-polarised, 5 steps): 8 to 13 s each on 16 vCPUs (Intel Xeon).", "r²SCAN single point with band energies (16 atoms, 7×7×7 k-mesh, bands at 68 k-points): 7 s on 4 vCPUs (AMD EPYC).", "Together these used 8.9 vCPU-minutes."]}}